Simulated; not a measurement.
{"formula": "Nb2O5", "space_group": "C2/c", "property": "point defect", "of": {"defect": "Ta on Nb's site"}, "method": {"name": "r²SCAN supercell at one k-point, searched from several starting structures in PBEsol, relaxed in VASP, given its energies by single points in our DFT code, corrected for its size, and set against HSE06's band edges, with VASP's changes of energy in a larger supercell of 168 atoms", "program": "VASP 6.6.1 for the supercells' structures, with our DFT code for their energies, our DFT code for the band edges and the permittivity, and pydefect 0.10.1 for the correction", "known_error": "This sort of defect wasn't checked systematically, but donors' levels deeper than 0.1 eV were 0.4 eV from measured ones on average, and anion vacancies' 0.6 eV; formation energies were 0.5 eV off for Schottky and Frenkel pairs, nearly all in halides, and a like calculation of neutral oxygen vacancies was 0.8 eV off; those tests had no larger supercell. All those tests but the oxygen vacancies' had VASP's energies for the supercells, and not our DFT code's. The cells weren't relaxed again in our DFT code, which would usually change the energies only slightly."}, "notes": ["Charges from +2 to −2 were calculated, in a supercell of 70 atoms whose images lie 9.7 Å apart. There, at one mean-value k-point, away from Γ, VASP relaxed 43 defect structures with PBEsol, and then, with r²SCAN, the best at each charge that the defect held. A relaxation stops, often at its first step in the second functional, once it is predicted to gain under 4 meV more in the first or 8 meV in the second, and that gain is counted. One that runs out of steps may have up to 50 meV left. The size correction (after Kumagai and Oba) uses a static permittivity of 17 to 58 by axis.", "Where Ta has a partly filled d or f shell, its levels are less sure, since r²SCAN misplaces such a shell.", "O₂ is taken as no richer than at 1000 K and 1 bar, and all else is at 0 K.", "The remaining notes are on the crystal's structure and ground state.", "In a wide-gap oxide of Ti, V, Nb, Ta, Mo or W, the gap in r²SCAN is typically 0 to 15% below the measured edge of absorption, by our tests."], "caution": "Some of these results are doubtful; see the notes after them.", "values": {"host_band_gap_eV": 4.07, "stable_charges": [0], "further_charges_may_be_stable": true, "transition_levels": [], "formation_energy_with_fermi_level_at_valence_band_top_eV": {"0": 0.01}, "formation_energy_with_fermi_level_in_mid_gap_eV": 0.01, "growth_for_these_energies": {"favours_the_defect": "most", "chemical_potentials_from_elements_at_0_K_eV": {"Ta": -2.83, "Nb": -2.12}, "in_equilibrium_with": ["solid Ta₉NbO₂₅ (structure by analogy)"]}}, "structure": {"cell": {"a": 12.795, "b": 4.893, "c": 5.579, "beta": 104.56}, "sites": [["Nb", "8f", 0.1403, 0.2423, 0.251], ["O", "4e", 0, 0.1058, 0.25], ["O", "8f", 0.1099, 0.4453, 0.9733], ["O", "8f", 0.2055, 0.07, 0.6281]], "relaxed_in": "r²SCAN", "starting_structure": "a measured one from the Crystallography Open Database"}, "ground_state": {"method": "r²SCAN", "program": "our DFT code", "energy_above_hull_meV_per_atom": 0, "magnetic_order": "none"}, "notes_on_the_results": {"notes": ["Aligned by the mean electrostatic potential, HSE06's valence-band top lies 0.70 eV below r²SCAN's, and its conduction-band bottom 0.35 eV above r²SCAN's, whose gap is 3.02 eV with the supercell's settings. Unless it is said below, a deep level stays put while those edges move, so its depth changes by that edge's shift.", "The formation energies and levels are from single points in our DFT code with r²SCAN, at the same k-point, on the structures that VASP relaxed: the perfect cell's and the defect's at charges of +2 and 0, and also as the trapped hole distorts it. The elements' energies are our DFT code's too, as the chemical potentials are. The structures, the spins, the orbitals that decide which states count, the changes in the larger supercell and the relaxation that follows a capture are VASP's. So are r²SCAN's own gap and band edges above.", "With r²SCAN, VASP also relaxed the states that are stable or nearly so in a larger supercell, of 168 atoms whose images lie 12.8 Å apart, and corrected them likewise. That changed their energies by +0.12 eV at +2, +0.01 eV at +1 with the hole trapped, +0.03 eV at +1 with the hole trapped in another way and 0.00 eV at 0. The results include those changes, while the structures, the relaxation that follows a capture and any other state's energy are the first cell's. Counting from the valence-band top, the first cell alone gave (+2/0) at 0.79 eV. Not all of that is settled.", "At a charge of 0, it has 6 O at 1.83 to 2.18 Å, where Nb had 6 O at 1.80 to 2.22 Å. At a charge of +2, it has 6 O at 1.84 to 2.19 Å, where Nb had 6 O at 1.80 to 2.22 Å, and one O atom has moved 0.7 Å off its site.", "The following capture's numbers are only for information, and aren't settled, since the energy of one of its two charges isn't. At a charge of +1 the defect can capture an electron from the conduction-band bottom, which frees 3.64 eV. The atoms then move, by 3.1 amu^½ Å in mass-weighted distance, and give 1.04 eV to phonons, so the emission peaks at 2.59 eV. Of that relaxation, 0.28 eV is the correction for the cell's size, mostly for the ions' polarisation beyond it. The motion and its forces are only those within the cell. By the forces that set off that motion, the phonons' mean energy is 54 meV, and so the Huang–Rhys factor is 19. That makes the band 0.56 eV wide at half its height in the cold, and 0.63 eV at 300 K. The two states' parabolas cross 1.6 eV up, which is the classical barrier to capture without light. Any error in HSE06's gap passes into these energies. This capture is at the level (+1/0), 0.43 eV above the valence-band top and 3.64 eV below the conduction-band bottom. That isn't among the levels above, since the state at a charge of +1 misses being stable by 0.30 eV where it comes nearest. In that state the hole traps itself. 66% of its orbital is on one O, with 9% on another O nearby. The first O's bond to Ta, of 1.96 Å, lengthens by 0.15 Å, and its 2 bonds to Nb, of 2.12 to 2.23 Å, lengthen by between 0.09 and 0.11 Å.", "At a charge of +2, but for the move of the valence-band top to HSE06's, holes are bound hardly more deeply than in the perfect crystal, if at all, and may lie on the host. So that charge isn't counted. The charge +1 misses being stable by 0.30 eV. But its hole is taken to move with the valence-band top from r²SCAN to HSE06, which adds 0.70 eV, while those at +2 aren't, in much the same structure. So it may be stable, and its energy and levels aren't settled. Whether a charge more positive than 0 is stable isn't known, since that turns on an energy that this method can't give.", "These numbers aren't settled, and are only for information. With the Fermi level at the valence-band top, the formation energy came out at −1.46 eV at a charge of +2 and −0.42 eV at +1. A localised carrier's energy is from an orbital of the distorted cell without it, and moves with its band edge from r²SCAN to HSE06. Counted from the valence-band top, the runs put the level (+2/0) at 0.73 eV.", "An electron that might trap itself beside it wasn't sought. This Ta has no valence electron left to give once the defect's charge is 0, so at +2 the further holes are on the host's atoms, some of which may have formed a new bond. Only the nearest neighbours are listed, so longer bonds may be left out. In such a compound of Nb, HSE06's gap may be too wide as well as too narrow, and the levels' depths err with it. The edges' error also passes into the formation energies of charged states, and of those with a shallow or localised carrier."]}, "run_times": {"this_property": ["Our DFT code, r²SCAN single point, 5 runs: from 4 s (14 atoms, 60 k-points) to 38 s (70 atoms, 1 k-point, charged cell) on 4 vCPUs, summing to 1.9 min.", "Our DFT code, HSE06 single point with band energies (14 atoms, 36 k-points, bands at 7 k-points): 54 s on 16 vCPUs (AMD EPYC).", "Our DFT code, r²SCAN single point with band energies, 2 runs (14 atoms, 120 k-points): 5 s (bands at 4 k-points) and 21 s (bands at 15 k-points) on 4 vCPUs.", "Our DFT code, r²SCAN DFPT Γ-point phonons, permittivity and Born charges with their ground state (14 atoms, 60 k-points, 60-point k-mesh for the density and further k-points of its own for the field's response): 16 s on 16 vCPUs (AMD EPYC).", "pydefect, finite-size charge corrections, 54 runs: 2 to 6 s each on 4 vCPUs, summing to 2.4 min.", "Its runs, timed or not, include those on the perfect crystal, and any on an element, but not those behind its hull of competing phases."]}}